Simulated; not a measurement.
{"series": "Guests on P's site in BP (F-43m)", "what_changes": "the guest", "about": "These values are gathered from the members' own records, and the series may have further members that aren't given here. A pair of members is compared in the methods that have both. The methods disagree on it if two put it in opposite orders, each by more than any stated margin, and it's otherwise too close to tell if one is within that margin. Signs are counted likewise. A percentage is null where the mean size is within the margin. Agreement between methods doesn't show that they're right.", "quantities": [{"quantity": "the donor level, at which it stops being positive, in eV below the conduction-band bottom", "methods_and_checks": ["Each member is one guest atom in a supercell at one k-point, corrected for the cell's size, and usually by a larger cell in r²SCAN, which in narrow gaps has four. With VASP its structures were searched for in PBEsol and relaxed in r²SCAN, with rVV10 where that is named. The hybrids HSE06 and DD-RSH-CAM, in our DFT code, start mainly from those and from each other's, and r²SCAN's levels are set against HSE06's band edges, so the three aren't independent. Spin–orbit coupling is left out. Where an element has several sites, members may be on different ones. A value that isn't settled is left out, and the members' own records have further doubts. On 104 measured levels r²SCAN was 14% of the gap off on average, which passed our mark. It missed on 3d metals on a site and in Ge. On 105 measured levels HSE06 was 13% of the gap off on average, which passed our mark. It missed on 3d metals on a site, on interstitials and in Ge. On 98 measured levels DD-RSH-CAM was 16% of the gap off on average, which passed our mark. It missed on 3d metals on a site, on interstitials, in Ge, on single acceptors, on interstitial hydrogen and on 3d metals. The tests of the method as it's run here weren't blind: the calculation, and our rules for which values count, were refined after results on those cases had been seen, though nothing was fitted to them. In earlier blind tests against measurement, all three passed our mark on hydrogen and missed it on single donors, and r²SCAN passed it on 3d metals and missed it on single acceptors. A level in the gap is never negative, so the tally of signs says nothing here."], "members": [{"member": "H", "r²SCAN": 1.26, "HSE06": 1.35, "DD-RSH-CAM": 1.37}, {"member": "C", "note": "None was found in r²SCAN and HSE06. It isn't settled in DD-RSH-CAM."}, {"member": "N", "note": "None was found in each method."}, {"member": "O", "r²SCAN": 1.21, "HSE06": 1.2, "DD-RSH-CAM": 1.19}, {"member": "F", "r²SCAN": 1.12, "HSE06": 1.16, "DD-RSH-CAM": 1.2}, {"member": "Si", "note": "None was found in r²SCAN. It isn't settled in HSE06 and DD-RSH-CAM."}, {"member": "S", "note": "A hydrogen-like model gives it in r²SCAN and HSE06. It isn't settled in DD-RSH-CAM.", "r²SCAN": 0.06, "HSE06": 0.06}, {"member": "Cl", "r²SCAN": 0.5, "HSE06": 0.58, "DD-RSH-CAM": 0.57}, {"member": "Ge", "note": "None was found in r²SCAN. It isn't settled in HSE06 and DD-RSH-CAM."}, {"member": "As", "note": "None was found in each method."}, {"member": "Se", "note": "A hydrogen-like model gives it in r²SCAN and HSE06. It isn't settled in DD-RSH-CAM.", "r²SCAN": 0.06, "HSE06": 0.06}, {"member": "Br", "r²SCAN": 0.47, "HSE06": 0.5, "DD-RSH-CAM": 0.53}, {"member": "Sn", "note": "None is counted, though there may be one, in each method."}, {"member": "Sb", "note": "None was found in each method."}, {"member": "Te", "note": "A hydrogen-like model gives it in each method.", "r²SCAN": 0.06, "HSE06": 0.06, "DD-RSH-CAM": 0.06}, {"member": "Bi", "note": "None was found in r²SCAN and HSE06. It isn't settled in DD-RSH-CAM."}], "agreement": {"margin": 0.05, "all methods": {"on_each_member's_sign": {"agree": 8, "disagree": 0}, "on_each_pair's_order": {"agree": 22, "disagree": 0, "too_close_to_tell": 6}}, "HSE06 against r²SCAN": {"on_each_member's_sign": {"agree": 8, "disagree": 0}, "on_each_pair's_order": {"agree": 22, "disagree": 0, "too_close_to_tell": 6}, "mean_difference": 0.0287, "mean_absolute_difference_as_percent_of_the_mean_size": 5.3, "mean_absolute_difference_in_changes_between_members_as_percent_of_their_mean_size": 7.2}, "DD-RSH-CAM against r²SCAN": {"on_each_member's_sign": {"agree": 6, "disagree": 0}, "on_each_pair's_order": {"agree": 12, "disagree": 0, "too_close_to_tell": 3}, "mean_difference": 0.05, "mean_absolute_difference_as_percent_of_the_mean_size": 7.4, "mean_absolute_difference_in_changes_between_members_as_percent_of_their_mean_size": 10.2}}}, {"quantity": "the acceptor level, at which it turns negative, in eV above the valence-band top", "methods_and_checks": ["Each member is one guest atom in a supercell at one k-point, corrected for the cell's size, and usually by a larger cell in r²SCAN, which in narrow gaps has four. With VASP its structures were searched for in PBEsol and relaxed in r²SCAN, with rVV10 where that is named. The hybrids HSE06 and DD-RSH-CAM, in our DFT code, start mainly from those and from each other's, and r²SCAN's levels are set against HSE06's band edges, so the three aren't independent. Spin–orbit coupling is left out. Where an element has several sites, members may be on different ones. A value that isn't settled is left out, and the members' own records have further doubts. On 104 measured levels r²SCAN was 14% of the gap off on average, which passed our mark. It missed on 3d metals on a site and in Ge. On 105 measured levels HSE06 was 13% of the gap off on average, which passed our mark. It missed on 3d metals on a site, on interstitials and in Ge. On 98 measured levels DD-RSH-CAM was 16% of the gap off on average, which passed our mark. It missed on 3d metals on a site, on interstitials, in Ge, on single acceptors, on interstitial hydrogen and on 3d metals. The tests of the method as it's run here weren't blind: the calculation, and our rules for which values count, were refined after results on those cases had been seen, though nothing was fitted to them. In earlier blind tests against measurement, all three passed our mark on hydrogen and missed it on single donors, and r²SCAN passed it on 3d metals and missed it on single acceptors. A level in the gap is never negative, so the tally of signs says nothing here."], "members": [{"member": "H", "r²SCAN": 1.41, "HSE06": 1.46, "DD-RSH-CAM": 1.53}, {"member": "C", "note": "A hydrogen-like model gives it in r²SCAN and HSE06. It isn't settled in DD-RSH-CAM.", "r²SCAN": 0.1, "HSE06": 0.1}, {"member": "N", "note": "None was found in each method."}, {"member": "O", "r²SCAN": 1.87, "HSE06": 1.82, "DD-RSH-CAM": 1.74}, {"member": "F", "r²SCAN": 1.72, "HSE06": 1.77, "DD-RSH-CAM": 1.83}, {"member": "Si", "note": "It is probably shallower than is given in r²SCAN. It isn't settled in HSE06 and DD-RSH-CAM.", "r²SCAN": 0.21}, {"member": "S", "note": "None is counted, though there may be one, in r²SCAN and HSE06. It isn't settled in DD-RSH-CAM."}, {"member": "Cl", "note": "None was found in each method."}, {"member": "Ge", "note": "It is probably shallower than is given in r²SCAN. It isn't settled in HSE06 and DD-RSH-CAM.", "r²SCAN": 0.25}, {"member": "As", "note": "None was found in each method."}, {"member": "Se", "note": "None is counted, though there may be one, in r²SCAN and HSE06. It isn't settled in DD-RSH-CAM."}, {"member": "Br", "note": "None is counted, though there may be one, in each method."}, {"member": "Sn", "r²SCAN": 0.69, "HSE06": 0.46, "DD-RSH-CAM": 0.54}, {"member": "Sb", "note": "None was found in each method."}, {"member": "Te", "note": "None is counted, though there may be one, in each method."}, {"member": "Bi", "note": "None was found in r²SCAN and HSE06. It isn't settled in DD-RSH-CAM."}], "agreement": {"margin": 0.05, "all methods": {"on_each_member's_sign": {"agree": 5, "disagree": 0}, "on_each_pair's_order": {"agree": 9, "disagree": 1}}, "HSE06 against r²SCAN": {"on_each_member's_sign": {"agree": 5, "disagree": 0}, "on_each_pair's_order": {"agree": 9, "disagree": 0, "too_close_to_tell": 1}, "mean_difference": -0.036, "mean_absolute_difference_as_percent_of_the_mean_size": 6.6, "mean_absolute_difference_in_changes_between_members_as_percent_of_their_mean_size": 14.4}, "DD-RSH-CAM against r²SCAN": {"on_each_member's_sign": {"agree": 4, "disagree": 0}, "on_each_pair's_order": {"agree": 5, "disagree": 1}, "mean_difference": -0.0125, "mean_absolute_difference_as_percent_of_the_mean_size": 9.0, "mean_absolute_difference_in_changes_between_members_as_percent_of_their_mean_size": 27.3}}}, {"quantity": "formation energy from the elements at 0 K, with the Fermi level in mid-gap, in eV", "methods_and_checks": ["The guest comes from its element at 0 K, and any atom that it replaces returns to its own, so no compound limits their chemical potentials. The Fermi level is in the middle of HSE06's gap, and each method has its own lowest charge there. The elements have r²SCAN's structures and magnetic orders in each method, but for weak moments and moves worth under 0.05 eV, and any change that r²SCAN found in a larger supercell is added in each. Unless it's noted otherwise, the r²SCAN and rev-vdW-DF2 values are VASP's, shifted by our DFT code's difference from it on single points in r²SCAN. The HSE06 value comes from the same code and supercells as its levels, with no dispersion forces. The rev-vdW-DF2 value comes from single points in VASP on r²SCAN's structures and spins, at each charge within 0.5 eV of the lowest in r²SCAN. HSE06's and rev-vdW-DF2's formation energies haven't been checked against measurements."], "members": [{"member": "H", "r²SCAN": 4.88, "HSE06": 5.25, "rev-vdW-DF2": 4.75}, {"member": "C", "r²SCAN": 2.18, "HSE06": 2.29, "rev-vdW-DF2": 1.81}, {"member": "N", "r²SCAN": 1.42, "HSE06": 1.65, "rev-vdW-DF2": 1.04}, {"member": "O", "r²SCAN": 1.18, "HSE06": 1.59, "rev-vdW-DF2": 0.96}, {"member": "F", "r²SCAN": 1.81, "HSE06": 2.34, "rev-vdW-DF2": 1.7}, {"member": "Si", "r²SCAN": 1.47, "rev-vdW-DF2": 1.31}, {"member": "S", "r²SCAN": 1.22, "HSE06": 1.3, "rev-vdW-DF2": 1.17}, {"member": "Cl", "r²SCAN": 4.5, "HSE06": 4.92, "rev-vdW-DF2": 4.31}, {"member": "Ge", "r²SCAN": 1.96, "rev-vdW-DF2": 1.87}, {"member": "As", "r²SCAN": 0.87, "HSE06": 0.84, "rev-vdW-DF2": 0.91}, {"member": "Se", "r²SCAN": 1.85, "HSE06": 1.83, "rev-vdW-DF2": 1.91}, {"member": "Br", "r²SCAN": 5.37, "HSE06": 5.55, "rev-vdW-DF2": 5.24}, {"member": "Sn", "r²SCAN": 3.75, "HSE06": 3.68, "rev-vdW-DF2": 3.54}, {"member": "Sb", "r²SCAN": 2.69, "HSE06": 2.57, "rev-vdW-DF2": 2.71}, {"member": "Te", "r²SCAN": 3.31, "HSE06": 3.17, "rev-vdW-DF2": 3.36}, {"member": "Bi", "r²SCAN": 4.18, "HSE06": 4.04, "rev-vdW-DF2": 4.1}], "agreement": {"margin": 0.1, "all methods": {"on_each_member's_sign": {"agree": 16, "disagree": 0}, "on_each_pair's_order": {"agree": 110, "disagree": 3, "too_close_to_tell": 7}}, "rev-vdW-DF2 against r²SCAN": {"on_each_member's_sign": {"agree": 16, "disagree": 0}, "on_each_pair's_order": {"agree": 111, "disagree": 1, "too_close_to_tell": 8}, "mean_difference": -0.122, "mean_absolute_difference_as_percent_of_the_mean_size": 5.4, "mean_absolute_difference_in_changes_between_members_as_percent_of_their_mean_size": 9.1}, "HSE06 against r²SCAN": {"on_each_member's_sign": {"agree": 14, "disagree": 0}, "on_each_pair's_order": {"agree": 87, "disagree": 0, "too_close_to_tell": 4}, "mean_difference": 0.129, "mean_absolute_difference_as_percent_of_the_mean_size": 7.3, "mean_absolute_difference_in_changes_between_members_as_percent_of_their_mean_size": 15.2}}}, {"quantity": "its charge with the Fermi level in mid-gap", "methods_and_checks": ["Each member is one guest atom in a supercell at one k-point, corrected for the cell's size, and usually by a larger cell in r²SCAN, which in narrow gaps has four. With VASP its structures were searched for in PBEsol and relaxed in r²SCAN, with rVV10 where that is named. The hybrids HSE06 and DD-RSH-CAM, in our DFT code, start mainly from those and from each other's, and r²SCAN's levels are set against HSE06's band edges, so the three aren't independent. Spin–orbit coupling is left out. Where an element has several sites, members may be on different ones. A value that isn't settled is left out, and the members' own records have further doubts. On 104 measured levels r²SCAN was 14% of the gap off on average, which passed our mark. It missed on 3d metals on a site and in Ge. On 105 measured levels HSE06 was 13% of the gap off on average, which passed our mark. It missed on 3d metals on a site, on interstitials and in Ge. On 98 measured levels DD-RSH-CAM was 16% of the gap off on average, which passed our mark. It missed on 3d metals on a site, on interstitials, in Ge, on single acceptors, on interstitial hydrogen and on 3d metals. The tests of the method as it's run here weren't blind: the calculation, and our rules for which values count, were refined after results on those cases had been seen, though nothing was fitted to them. In earlier blind tests against measurement, all three passed our mark on hydrogen and missed it on single donors, and r²SCAN passed it on 3d metals and missed it on single acceptors. In the tallies, a charge of 0 or two equal charges count as too close to tell."], "members": [{"member": "H", "r²SCAN": 0.0, "HSE06": 0.0, "DD-RSH-CAM": 0.0}, {"member": "C", "r²SCAN": -1.0, "HSE06": -1.0}, {"member": "N", "r²SCAN": 0.0, "HSE06": 0.0, "DD-RSH-CAM": 0.0}, {"member": "O", "r²SCAN": 0.0, "HSE06": 0.0, "DD-RSH-CAM": 0.0}, {"member": "F", "r²SCAN": 0.0, "HSE06": 0.0, "DD-RSH-CAM": 0.0}, {"member": "Si", "r²SCAN": -1.0}, {"member": "S", "r²SCAN": 1.0, "HSE06": 1.0}, {"member": "Cl", "r²SCAN": 1.0, "HSE06": 1.0, "DD-RSH-CAM": 1.0}, {"member": "Ge", "r²SCAN": -1.0}, {"member": "As", "r²SCAN": 0.0, "HSE06": 0.0, "DD-RSH-CAM": 0.0}, {"member": "Se", "r²SCAN": 1.0, "HSE06": 1.0}, {"member": "Br", "r²SCAN": 1.0, "HSE06": 1.0, "DD-RSH-CAM": 1.0}, {"member": "Sn", "r²SCAN": -1.0, "HSE06": -1.0, "DD-RSH-CAM": -1.0}, {"member": "Sb", "r²SCAN": 0.0, "HSE06": 0.0, "DD-RSH-CAM": 0.0}, {"member": "Te", "r²SCAN": 1.0, "HSE06": 1.0, "DD-RSH-CAM": 1.0}, {"member": "Bi", "r²SCAN": 0.0, "HSE06": 0.0}], "agreement": {"all methods": {"on_each_member's_sign": {"agree": 7, "disagree": 0, "too_close_to_tell": 7}, "on_each_pair's_order": {"agree": 59, "disagree": 0, "too_close_to_tell": 32}}, "HSE06 against r²SCAN": {"on_each_member's_sign": {"agree": 7, "disagree": 0, "too_close_to_tell": 7}, "on_each_pair's_order": {"agree": 59, "disagree": 0, "too_close_to_tell": 32}, "mean_difference": 0.0, "mean_absolute_difference_as_percent_of_the_mean_size": 0.0, "mean_absolute_difference_in_changes_between_members_as_percent_of_their_mean_size": 0.0}, "DD-RSH-CAM against r²SCAN": {"on_each_member's_sign": {"agree": 4, "disagree": 0, "too_close_to_tell": 6}, "on_each_pair's_order": {"agree": 27, "disagree": 0, "too_close_to_tell": 18}, "mean_difference": 0.0, "mean_absolute_difference_as_percent_of_the_mean_size": 0.0, "mean_absolute_difference_in_changes_between_members_as_percent_of_their_mean_size": 0.0}}}, {"quantity": "the distance from the guest to its nearest atom at that charge, in Å", "methods_and_checks": ["It is VASP's, in the first supercell, after a search in PBEsol, and wasn't checked against measurement. Each functional relaxes from the last one's structure, and stops once it's predicted to gain under 8 meV more (16 in r²SCAN, after its first step), so distances may be a few hundredths of an Å off its own minimum, or still the last one's."], "members": [{"member": "H", "r²SCAN": 1.21}, {"member": "C", "r²SCAN": 1.71}, {"member": "N", "r²SCAN": 1.7}, {"member": "O", "r²SCAN": 1.66}, {"member": "F", "r²SCAN": 1.44}, {"member": "Si", "r²SCAN": 2.0}, {"member": "S", "r²SCAN": 1.98}, {"member": "Cl", "r²SCAN": 2.03}, {"member": "Ge", "r²SCAN": 2.04}, {"member": "As", "r²SCAN": 2.03}, {"member": "Se", "r²SCAN": 2.06}, {"member": "Br", "r²SCAN": 2.17}, {"member": "Sn", "r²SCAN": 2.14}, {"member": "Sb", "r²SCAN": 2.15}, {"member": "Te", "r²SCAN": 2.16}, {"member": "Bi", "r²SCAN": 2.2}]}]}